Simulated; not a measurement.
{"formula": "NaNpF6", "space_group": "Fm-3m", "property": "magnetic ordering temperature, exchange couplings and magnons", "method": {"name": "r²SCAN+U (U = 1 eV on Np) fit to collinear orders' energies, with a classical Monte Carlo", "program": "The DFT code and UppASD 6.0.2", "known_error": "Our tests had too few crystals with such spins to give its error."}, "notes": ["These values belong to the calculated collinear order, which may well not be the real one, and another order would have others.", "The couplings are from the energies of collinear orders, with the relaxed crystal held. 10 runs were made, in cells of up to 32 atoms. The k-meshes have 16 to 36 points. The order's distortion, which is averaged out of the structure, is left out of these runs too. It lowers the calculated order, so the model can understate that order's stability and its ordering temperature.", "The remaining notes are on the crystal's structure and ground state.", "The ground state's moments on neptunium are the spins alone, without the orbital moments that spin–orbit coupling brings. The real moments on neptunium, and their order, may be quite different, or they may vanish.", "An order of f orbitals can distort a crystal far more here than it really does.", "With spin–orbit coupling a gap in r²SCAN+U is usually too narrow, so it needn't be nearer the real one than the gap without.", "r²SCAN+U can choose the wrong magnetic order, or give one to a crystal that really has none."], "caution": "Some of these results are doubtful; see the notes after them.", "values": {"curie_temperature_K": null}, "structure": {"cell": {"a": 8.689}, "sites": [["Na", "4a", 0, 0, 0], ["Np", "4b", 0.5, 0.5, 0.5], ["F", "24e", 0.2619, 0, 0]], "relaxed_in": "r²SCAN+U (U = 1 eV on Np)", "starting_structure": "a calculated one, made by putting other elements into a structure from the Materials Project or the Crystallography Open Database and relaxing it with the learned potential PET-OMat"}, "ground_state": {"method": "r²SCAN+U", "program": "dft", "energy_above_hull_meV_per_atom": 0, "magnetic_order": "ferromagnetic", "kind_of_order_is_decided_in_this_method": false}, "notes_on_the_results": {"notes": ["The fit is too poor for any of the figures below to be given as a value. Such a misfit comes from couplings of more than two spins, from orbitals that are filled differently in different orders, or from longer couplings than could be fitted.", "They are fitted to E = −Σ J e·e over pairs of unit vectors, so a positive J favours parallel spins. There are 2 couplings, out to 8.7 Å, which take in those of longer bonds. Of the couplings, 1 is too small to tell from none, and taken as none. The fit misses the energies by 0.00 meV per spin, where those energies span 0.01 meV per spin. The spins are Np 2.0 μB, by the orders' net moments. Spin–orbit coupling is left out, and the functional describes the f moments of Np badly, so what follows may be far from the truth.", "No coupling reaches 0.01 meV, so its spins are as good as free, and there are no values.", "The remaining notes are on the crystal's structure and ground state.", "The magnetic order is undecided, since the lowest states are too close to rank with confidence.", "An order of the f orbitals strains the crystal by up to 1.8% and shifts atoms by up to 0.01 Å, which is averaged out in the structure that is given."]}, "run_times": {"this_property": ["r²SCAN+U single point, 6 runs (spin-polarised): from 35 s (16 atoms, 36 k-points) to 2.4 min (32 atoms, 16 k-points) on 4 vCPUs (Intel Xeon), summing to 6.9 min.", "r²SCAN+U single point, 4 runs (32 atoms, spin-polarised): from 27 s (18 k-points) to 48 s (16 k-points) on 16 vCPUs (Intel Xeon), summing to 2.6 min.", "Together these used 69 vCPU-minutes."]}}